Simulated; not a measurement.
{"case": "Bi in place of Si at the interface of CoSi₂(001) on Si(001), sevenfold", "method": "The results below are calculated by density functional theory, and not measured. Each follows the name of its functional. The learned potential PET-MAD relaxed 165 starting structures. From its lowest, undistorted sites and displacements of the best, r²SCAN in our DFT code (PAW, 500 eV, Gaussian smearing of 0.1 eV) relaxed 22 to 0.02 eV/Å on a shifted 3×3 k-mesh, and gave the listed sites' values on 6×6. The slab has a dipole correction. Its two ends are held, at the distance that PET-MAD's relaxation or else the clean cell gave, unless r²SCAN's stress across it was over 0.3 GPa and so reset that. HSE06, also in our DFT code, ran on the whole cell at r²SCAN's structures. Its value is its difference from r²SCAN on 4×4, added to r²SCAN's. Taking that on 3×3 instead moves the energies and shifts that are given by up to 0.05 eV. For 4 of HSE06's sites our DFT code warned that a state with a gap or unpaired electrons might lie lower, which wasn't pursued. Band edges are the bulk crystal's in the same functional, placed in the cell by the potential at its atoms. For the lower density, only each region's lowest site, and any undistorted rival of a distorted one, were relaxed again by r²SCAN in a wider cell, with spin where they had it and values on 3×3. The meshes leave a change of under about 0.03 eV between the densities unresolved. A site has spin only where a moment is given. Nothing has spin–orbit coupling.", "check_against_measurements": "This method failed its check against measurements: r²SCAN missed 14 segregation and partition energies at silicides and germanides by 0.46 eV (root mean square), against 0.28 eV for guessing zero, though nearly all of those rest on one study each and about half weren't at equilibrium. Its shifts at the lowest site missed 22 measured changes in the effective barrier, mostly at unknown densities of dopant, by 0.26 eV, against 0.29 eV for guessing no change, and had the right sign for only 11 of the 15 that were 0.1 eV or more. No measurement tested the segregation energy from the semiconductor's interior, which site is lowest, the barriers themselves, or any value in HSE06 or at the lower density.", "numerical_checks": "In 24 cases at contacts, r²SCAN single points in VASP came within 0.08 eV of our DFT code's for one segregation energy each and any shift, and a finer k-mesh moved those by up to 0.04 eV. A longer search found no lower site for that energy but for a form of Se in Si that only a dense sheet can take. A slab thinner by a fifth moved four dopants' energies at one contact by up to 0.07 eV from the semiconductor's interior and 0.13 eV from the metal's.", "limits": "This is one ordered interface at 0 K, with one dopant atom in each cell. It has no steps, dislocations, vacancies, clusters or second phases, which can dominate a real sample, and nothing tests whether so much of the dopant would dissolve.", "interface": "Calculated figures here are r²SCAN's, unless another method is named. CoSi₂ (fluorite type, space group Fm-3m, with a = 5.32 Å before straining) is laid with its (001) face on Si(001), and its [1 0 0] direction along the semiconductor's [1 0 0]. The semiconductor has r²SCAN's own lattice, and the contact is strained to fit it, by +2.4% both along that direction and across it. That leaves it under a mean tension of 3.8 GPa, which a relaxed film lacks. That stress lowers a dopant's energy inside the contact by about 0.12 eV for each 5 Å³ that it adds, and does the opposite for one that shrinks the crystal. The Si ends in a plane of 4 Si, with 2 bonds between those atoms. The next plane has 4 Co, and the one over it 8 Si. The bonds from the semiconductor to the contact, up to 1.2 times the sum of the covalent radii, are 12 Si–Co of 2.31 to 2.33 Å and 4 Si–Si of 2.48 Å. Each Co atom at the interface has seven Si neighbours. The slab has 30 Å of the semiconductor under 14 Å of the contact. The contact's far face is held on the strained crystal's sites, and is bare. Hydrogen closes every bond of the semiconductor's far face. The learned potential PET-MAD searched over where each crystal ends and how the two lie, with single atoms of Co and Si added or removed, and r²SCAN relaxed 10 of its lowest structures. This one was picked for its whole plane of sevenfold Co, and lay about 0.1 J/m² over the lowest. Short anneals with that potential then found no lower arrangement of the same atoms. The search may have missed a lower structure, and kept only abrupt ones, so any mixing or further reaction of the two crystals is left out. The structure wasn't compared with a measured one.", "definitions": "The segregation energy is that of the cell with Bi on the lowest site found at the interface, less that with it on the lowest found in one side's interior, both in place of Si. It is negative where the dopant prefers the interface, which reaches from about 3.8 Å under the boundary to 3.8 Å over it. The boundary is the height at which Si, below, meets CoSi₂. The energies in sites count from that lowest site at the interface. Every cell is neutral and has one dopant, so in an interior too the dopants form a sheet. Its carriers can pass to the other side, 1 to 2 nm away, so that reference isn't a bulk crystal's at a set Fermi level. The shift is the doped cell's barrier for electrons less the clean cell's, from the electrostatic potential at the deep atoms of each side, so that it includes any band bending in the first 1 to 2 nm. The barrier for holes changes by as much the other way. A barrier lies between the Fermi level and a band edge of bulk Si, and is negative where the Fermi level is in that band. Bi was also tried in place of Co or as an interstitial, with DFT only where the potential put that near the lowest. Sites that replace different atoms are compared at the chemical potentials that the crystals Si and CoSi₂ set.", "warnings": ["In r²SCAN the fit leaves CoSi₂ under a mean tension of 3.8 GPa, which can move a misfitting dopant's energy there by tenths of an eV from a relaxed film's.", "Some of these results are doubtful; see the notes after them."], "dopant_density_in_1e14_per_cm2": 1.69, "segregation_energy_eV": {"from the interior of Si": {"r2SCAN": -0.52, "HSE06": -0.66}, "from the interior of CoSi₂": {"r2SCAN": -1.84, "HSE06": -1.71}}, "electron_barrier_shift_eV": {"r2SCAN": -0.43, "HSE06": -0.49}, "lowest_site_at_the_interface": {"relaxed_in": "r2SCAN", "place": "the third atomic layer of Si", "sort": "in place of Si", "height_over_the_boundary_A": -3.2, "neighbours": "4 Si at 2.61 to 2.65 Å", "replaces_atom": 86}, "partition_energy_eV": {"inside CoSi₂ less inside Si": {"r2SCAN": 1.32, "HSE06": 1.05}}, "barriers_eV": {"r2SCAN": {"clean": {"for electrons": 0.49, "for holes": 0.28}, "doped": {"for electrons": 0.06, "for holes": 0.71}}, "HSE06": {"clean": {"for electrons": 0.68, "for holes": 0.47}, "doped": {"for electrons": 0.19, "for holes": 0.96}}}, "at_a_lower_density_in_r2SCAN": {"dopant_density_in_1e14_per_cm2": 0.84, "segregation_energy_eV": {"from the interior of Si": -0.6, "from the interior of CoSi₂": -1.92}, "electron_barrier_shift_eV": -0.23, "neighbours_at_the_interface": "4 Si at 2.62 to 2.68 Å"}, "sites": [{"relaxed_in": "r2SCAN", "place": "the interior of Si", "sort": "in place of Si", "height_over_the_boundary_A": -16.8, "neighbours": "4 Si at 2.64 Å", "replaces_atom": 43, "counts_as_the_interface": false, "energy_eV": {"r2SCAN": 0.52, "HSE06": 0.66}, "raises_the_upper_ends_levels_against_the_lowers_by_eV": {"r2SCAN": 0.58}}, {"relaxed_in": "r2SCAN", "place": "the seventh atomic layer of Si", "sort": "in place of Si", "height_over_the_boundary_A": -8.6, "neighbours": "4 Si at 2.63 Å", "replaces_atom": 60, "counts_as_the_interface": false, "energy_eV": {"r2SCAN": 0.39}, "raises_the_upper_ends_levels_against_the_lowers_by_eV": {"r2SCAN": 0.52}}, {"relaxed_in": "r2SCAN", "place": "the third atomic layer of Si", "sort": "in place of Si", "height_over_the_boundary_A": -3.2, "neighbours": "4 Si at 2.61 to 2.65 Å", "replaces_atom": 86, "counts_as_the_interface": true, "energy_eV": {"r2SCAN": 0.0, "HSE06": 0.0}, "electron_barrier_shift_eV": {"r2SCAN": -0.43, "HSE06": -0.49}}, {"relaxed_in": "r2SCAN", "place": "the third atomic layer of Si", "sort": "in place of Si", "height_over_the_boundary_A": -3.2, "neighbours": "4 Si at 2.60 to 2.63 Å", "replaces_atom": 90, "counts_as_the_interface": true, "energy_eV": {"r2SCAN": 0.06, "HSE06": 0.07}, "electron_barrier_shift_eV": {"r2SCAN": -0.42, "HSE06": -0.5}}, {"relaxed_in": "r2SCAN", "place": "the second atomic layer of Si", "sort": "in place of Si", "height_over_the_boundary_A": -2.0, "neighbours": "1 Co at 2.59 Å and 4 Si at 2.61 to 2.70 Å", "replaces_atom": 87, "counts_as_the_interface": true, "energy_eV": {"r2SCAN": 0.25}, "electron_barrier_shift_eV": {"r2SCAN": -0.31}}, {"relaxed_in": "r2SCAN", "place": "the first atomic layer of Si", "sort": "in place of Si", "height_over_the_boundary_A": -0.8, "neighbours": "2 Co at 2.57 Å and 4 Si at 2.67 to 2.84 Å", "replaces_atom": 88, "counts_as_the_interface": true, "energy_eV": {"r2SCAN": 0.5}, "electron_barrier_shift_eV": {"r2SCAN": -0.14}}, {"relaxed_in": "r2SCAN", "place": "the interface", "sort": "as an interstitial", "height_over_the_boundary_A": -0.6, "neighbours": "12 Si at 2.73 to 3.23 Å and 4 Co at 2.86 to 2.87 Å", "counts_as_the_interface": true, "energy_eV": {"r2SCAN": 0.05}, "electron_barrier_shift_eV": {"r2SCAN": -0.15}}, {"relaxed_in": "r2SCAN", "place": "the second atomic layer of CoSi₂", "sort": "in place of Si", "height_over_the_boundary_A": 1.3, "neighbours": "4 Co at 2.54 to 2.61 Å and 4 Si at 2.91 Å", "replaces_atom": 103, "moved_off_that_site_A": 0.5, "counts_as_the_interface": true, "energy_eV": {"r2SCAN": 0.17}, "electron_barrier_shift_eV": {"r2SCAN": -0.06}}, {"relaxed_in": "r2SCAN", "place": "the interior of CoSi₂", "sort": "in place of Si", "height_over_the_boundary_A": 9.6, "neighbours": "4 Co at 2.47 to 2.48 Å and 6 Si at 2.77 to 2.85 Å", "replaces_atom": 149, "counts_as_the_interface": false, "energy_eV": {"r2SCAN": 1.84, "HSE06": 1.71}}], "change_in_an_electrons_potential_energy": {"about": "In r²SCAN, with the dopant on that lowest site: the median over the other atoms in slices of 4 Å, against the deep atoms of Si.", "height_over_the_boundary_A": [-30, -26, -22, -18, -14, -10, -6, -2, 2, 6, 10, 14], "eV": [0.0, 0.0, 0.0, 0.0, 0.0, 0.0, -0.05, 0.23, 0.39, 0.43, 0.42, 0.43]}, "structures": {"about": "Cartesian positions in Å, both relaxed in r²SCAN. The doped one has the lowest site at the interface, and began from PET-MAD's relaxed structure. Atoms count from 1.", "cell": [[7.6993, 0.0, 0.0], [0.0, 7.6993, 0.0], [0.0, 0.0, 59.48]], "boundary_z": 38.18, "held_atoms": [1, 2, 9, 10, 17, 18, 25, 26, 33, 34, 35, 36, 37, 38, 39, 40, 146, 147, 148, 154, 155, 156, 162, 163, 164, 170, 171, 172], "clean": ["Si 1.599 5.771 7.873", "Si 1.946 7.696 9.159", "Si 3.868 3.846 10.517", "Si 3.832 5.771 11.877", "Si 5.757 1.921 13.237", "Si 5.760 3.846 14.598", "Si 7.685 7.695 15.959", "Si 7.686 1.921 17.321", "Si 1.598 1.921 7.873", "Si 1.947 3.846 9.159", "Si 3.867 7.696 10.517", "Si 3.832 1.921 11.877", "Si 5.757 5.771 13.238", "Si 5.760 7.696 14.598", "Si 7.686 3.845 15.959", "Si 7.686 5.770 17.320", "Si 5.449 5.771 7.873", "Si 5.796 7.695 9.159", "Si 0.018 3.846 10.518", "Si 7.681 5.771 11.877", "Si 1.907 1.921 13.237", "Si 1.911 3.846 14.598", "Si 3.836 7.695 15.959", "Si 3.837 1.921 17.321", "Si 5.449 1.921 7.873", "Si 5.797 3.846 9.158", "Si 0.018 7.695 10.518", "Si 7.681 1.921 11.877", "Si 1.907 5.771 13.238", "Si 1.911 7.696 14.598", "Si 3.836 3.845 15.959", "Si 3.837 5.770 17.320", "H 0.125 5.770 7.671", "H 2.165 5.771 6.500", "H 2.165 1.922 6.500", "H 0.125 1.922 7.671", "H 3.975 5.770 7.671", "H 6.015 5.771 6.500", "H 3.975 1.921 7.671", "H 6.015 1.921 6.500", "Si 1.912 5.770 18.681", "Si 1.913 7.694 20.043", "Si 3.838 3.846 21.404", "Si 3.840 5.770 22.767", "Si 5.765 1.920 24.123", "Si 5.766 3.842 25.487", "Si 7.691 7.698 26.848", "Si 7.692 1.920 28.217", "Si 1.918 5.770 29.559", "Si 1.920 7.683 30.931", "Si 3.845 3.857 32.292", "Si 1.912 1.920 18.682", "Si 1.913 3.846 20.042", "Si 3.838 7.694 21.404", "Si 3.840 1.920 22.763", "Si 5.765 5.770 24.129", "Si 5.766 7.697 25.487", "Si 7.691 3.841 26.848", "Si 7.692 5.770 28.201", "Si 1.918 1.920 29.581", "Si 1.920 3.857 30.931", "Si 3.845 7.683 32.292", "Si 5.762 5.770 18.681", "Si 5.763 7.694 20.043", "Si 7.688 3.846 21.404", "Si 7.689 5.770 22.767", "Si 1.915 1.920 24.123", "Si 1.916 3.842 25.487", "Si 3.841 7.699 26.848", "Si 3.843 1.920 28.217", "Si 5.768 5.770 29.559", "Si 5.769 7.682 30.931", "Si 7.694 3.857 32.292", "Si 5.762 1.921 18.682", "Si 5.763 3.846 20.043", "Si 7.688 7.694 21.404", "Si 7.689 1.920 22.763", "Si 1.915 5.770 24.128", "Si 1.916 7.697 25.487", "Si 3.842 3.841 26.848", "Si 3.843 5.770 28.201", "Si 5.768 1.920 29.581", "Si 5.769 3.857 30.931", "Si 7.694 7.683 32.292", "Si 3.846 5.770 33.680", "Si 5.771 1.920 34.978", "Si 5.773 3.821 36.381", "Si 7.698 0.709 37.637", "Si 3.846 1.920 33.625", "Si 5.771 5.770 35.058", "Si 5.773 0.019 36.381", "Si 7.698 3.131 37.637", "Si 7.696 5.770 33.680", "Si 1.921 1.920 34.978", "Si 1.923 3.821 36.381", "Si 3.848 0.709 37.637", "Si 7.696 1.920 33.625", "Si 1.921 5.770 35.058", "Si 1.923 0.019 36.381", "Si 3.848 3.131 37.637", "Co 5.773 3.785 38.724", "Si 7.698 3.821 40.020", "Si 5.776 5.769 39.961", "Co 3.849 1.920 41.366", "Si 5.774 1.919 42.620", "Si 3.850 3.871 42.597", "Co 1.926 7.679 43.889", "Co 5.773 0.054 38.724", "Si 7.698 0.018 40.020", "Si 5.774 1.920 40.096", "Co 3.851 5.769 41.255", "Si 5.775 5.769 42.556", "Si 3.850 7.667 42.597", "Co 1.926 3.858 43.888", "Co 1.924 3.786 38.724", "Si 3.849 3.821 40.020", "Si 1.926 5.769 39.961", "Co 7.699 1.919 41.366", "Si 1.925 1.919 42.620", "Si 7.700 3.871 42.597", "Co 5.775 7.679 43.889", "Co 1.924 0.054 38.724", "Si 3.849 0.018 40.020", "Si 1.925 1.920 40.096", "Co 7.700 5.769 41.256", "Si 1.926 5.769 42.556", "Si 7.700 7.667 42.597", "Co 5.775 3.858 43.888", "Si 3.850 -0.003 45.192", "Si 1.925 1.919 45.200", "Co 7.700 5.769 46.493", "Si 3.850 3.841 45.192", "Si 1.925 5.769 45.202", "Co 7.700 1.919 46.500", "Si 7.700 -0.003 45.192", "Si 5.775 1.919 45.200", "Co 3.850 5.769 46.493", "Si 7.700 3.841 45.192", "Si 5.775 5.769 45.202", "Co 3.850 1.919 46.500", "Si 1.925 5.768 47.794", "Si 7.699 7.688 47.800", "Co 5.775 3.844 49.102", "Si 7.699 3.842 50.396", "Si 5.774 5.768 50.394", "Co 3.849 1.918 51.686", "Si 5.774 1.919 52.980", "Si 3.849 3.843 52.980", "Si 1.925 1.919 47.794", "Si 7.699 3.849 47.800", "Co 5.775 7.693 49.102", "Si 7.699 7.694 50.396", "Si 5.774 1.919 50.393", "Co 3.849 5.768 51.686", "Si 5.774 5.768 52.980", "Si 3.849 7.693 52.980", "Si 5.775 5.768 47.794", "Si 3.850 7.688 47.800", "Co 1.925 3.844 49.102", "Si 3.850 3.842 50.396", "Si 1.924 5.768 50.394", "Co 0.000 1.918 51.686", "Si 1.924 1.919 52.980", "Si 0.000 3.843 52.980", "Si 5.775 1.919 47.795", "Si 3.850 3.849 47.800", "Co 1.925 7.693 49.102", "Si 3.850 7.694 50.396", "Si 1.924 1.919 50.393", "Co 0.000 5.768 51.686", "Si 1.924 5.768 52.980", "Si 0.000 7.693 52.980"], "doped": ["Si 1.599 5.771 7.711", "Si 1.946 7.696 8.996", "Si 3.868 3.846 10.356", "Si 3.831 5.771 11.717", "Si 5.756 1.921 13.077", "Si 5.759 3.845 14.439", "Si 7.684 7.696 15.801", "Si 7.685 1.921 17.164", "Si 1.598 1.921 7.711", "Si 1.947 3.846 8.996", "Si 3.867 7.695 10.356", "Si 3.831 1.921 11.716", "Si 5.756 5.771 13.078", "Si 5.760 7.696 14.439", "Si 7.684 3.845 15.801", "Si 7.684 5.770 17.162", "Si 5.449 5.771 7.711", "Si 5.796 7.695 8.996", "Si 0.018 3.846 10.356", "Si 7.681 5.771 11.717", "Si 1.907 1.921 13.078", "Si 1.910 3.845 14.440", "Si 3.835 7.696 15.801", "Si 3.836 1.921 17.164", "Si 5.449 1.921 7.711", "Si 5.797 3.846 8.996", "Si 0.017 7.695 10.356", "Si 7.681 1.921 11.716", "Si 1.907 5.771 13.078", "Si 1.910 7.696 14.440", "Si 3.835 3.845 15.801", "Si 3.836 5.770 17.162", "H 0.125 5.770 7.508", "H 2.165 5.771 6.338", "H 2.165 1.922 6.338", "H 0.125 1.922 7.509", "H 3.975 5.770 7.509", "H 6.015 5.771 6.338", "H 3.975 1.921 7.508", "H 6.015 1.921 6.338", "Si 1.911 5.770 18.522", "Si 1.911 7.693 19.885", "Si 3.835 3.847 21.249", "Si 3.836 5.770 22.615", "Si 5.762 1.920 23.960", "Si 5.763 3.836 25.328", "Si 7.680 7.704 26.697", "Si 7.685 1.920 28.078", "Si 1.914 5.770 29.357", "Si 1.915 7.652 30.752", "Si 3.812 3.893 32.147", "Si 1.911 1.921 18.526", "Si 1.911 3.847 19.886", "Si 3.835 7.693 21.249", "Si 3.834 1.921 22.607", "Si 5.762 5.770 23.976", "Si 5.763 7.704 25.328", "Si 7.680 3.836 26.697", "Si 7.670 5.770 28.040", "Si 1.914 1.921 29.439", "Si 1.915 3.889 30.752", "Si 3.812 7.645 32.147", "Si 5.760 5.770 18.525", "Si 5.761 7.694 19.889", "Si 7.688 3.847 21.249", "Si 7.688 5.770 22.615", "Si 1.913 1.920 23.975", "Si 1.913 3.841 25.342", "Si 3.846 7.704 26.697", "Si 3.843 1.920 28.077", "Si 5.764 5.770 29.432", "Si 5.765 7.685 30.813", "Si 7.718 3.893 32.147", "Si 5.760 1.921 18.527", "Si 5.761 3.847 19.889", "Si 7.688 7.693 21.249", "Si 7.690 1.921 22.607", "Si 1.913 5.770 23.982", "Si 1.913 7.698 25.342", "Si 3.846 3.836 26.697", "Si 3.857 5.770 28.041", "Si 5.764 1.920 29.453", "Si 5.765 3.854 30.813", "Si 7.717 7.645 32.147", "Si 3.813 5.769 33.599", "Bi 5.765 1.922 34.910", "Si 5.767 4.037 36.515", "Si 7.689 0.701 37.649", "Si 3.638 1.919 33.395", "Si 5.766 5.770 34.948", "Si 5.767 -0.193 36.513", "Si 7.689 3.139 37.650", "Si 7.717 5.769 33.599", "Si 1.916 1.921 34.971", "Si 1.918 3.833 36.374", "Si 3.845 0.701 37.649", "Si 7.892 1.919 33.396", "Si 1.916 5.770 35.020", "Si 1.918 0.009 36.372", "Si 3.846 3.139 37.650", "Co 5.767 3.865 38.743", "Si 7.707 3.848 40.020", "Si 5.771 5.769 40.010", "Co 3.839 1.918 41.327", "Si 5.769 1.919 42.587", "Si 3.846 3.850 42.598", "Co 1.921 7.690 43.887", "Co 5.767 -0.026 38.743", "Si 7.707 -0.010 40.020", "Si 5.769 1.918 40.024", "Co 3.841 5.768 41.303", "Si 5.770 5.768 42.575", "Si 3.846 7.686 42.598", "Co 1.921 3.846 43.887", "Co 1.918 3.838 38.694", "Si 3.828 3.847 40.020", "Si 1.920 5.769 39.979", "Co 7.700 1.918 41.327", "Si 1.920 1.918 42.591", "Si 7.696 3.850 42.599", "Co 5.771 7.691 43.887", "Co 1.917 -0.001 38.692", "Si 3.828 -0.010 40.020", "Si 1.919 1.919 40.015", "Co 7.698 5.768 41.304", "Si 1.920 5.768 42.573", "Si 7.696 7.686 42.598", "Co 5.771 3.845 43.887", "Si 3.846 0.000 45.190", "Si 1.922 1.918 45.198", "Co 7.696 5.768 46.486", "Si 3.846 3.836 45.190", "Si 1.922 5.768 45.197", "Co 7.696 1.918 46.502", "Si 7.696 0.000 45.190", "Si 5.771 1.918 45.196", "Co 3.848 5.768 46.486", "Si 7.696 3.836 45.190", "Si 5.772 5.768 45.196", "Co 3.847 1.918 46.502", "Si 1.922 5.768 47.788", "Si 7.697 7.687 47.796", "Co 5.773 3.845 49.101", "Si 7.699 3.842 50.395", "Si 5.774 5.768 50.393", "Co 3.849 1.918 51.686", "Si 5.774 1.919 52.980", "Si 3.850 3.843 52.980", "Si 1.922 1.918 47.793", "Si 7.697 3.849 47.796", "Co 5.773 7.691 49.101", "Si 7.699 7.694 50.395", "Si 5.774 1.918 50.392", "Co 3.849 5.768 51.686", "Si 5.774 5.768 52.980", "Si 3.850 7.693 52.980", "Si 5.772 5.768 47.788", "Si 3.848 7.687 47.796", "Co 1.923 3.845 49.100", "Si 3.847 3.842 50.395", "Si 1.924 5.768 50.392", "Co 0.000 1.918 51.686", "Si 1.924 1.919 52.980", "Si 0.000 3.843 52.980", "Si 5.772 1.918 47.793", "Si 3.848 3.849 47.796", "Co 1.923 7.691 49.100", "Si 3.847 7.694 50.395", "Si 1.924 1.918 50.392", "Co 0.000 5.768 51.686", "Si 1.924 5.768 52.980", "Si 0.000 7.693 52.980"]}, "notes_on_the_results": {"warnings": ["In r²SCAN a site about halfway to the interior of Si differs from the like site there by −0.13 eV, so that reference depends on its depth or its neighbours."]}, "run_times": ["r²SCAN relaxation in our DFT code, 29 runs (172 to 344 atoms): 158 to 704 s each on 16 vCPUs (AMD EPYC).", "search of the dopant's sites with the learned potential PET-MAD (172 atoms): 420 s on 16 vCPUs (Intel Xeon).", "r²SCAN single point in our DFT code, 27 runs (2 to 344 atoms): 3 to 786 s each on 16 vCPUs (AMD EPYC).", "run in our DFT code that needed a larger machine (172 atoms): 458 s on 32 vCPUs (AMD EPYC).", "HSE06 single point in our DFT code, 5 runs (172 atoms): 445 to 646 s each on 60 vCPUs (Intel Xeon).", "HSE06 single point in our DFT code, 5 runs (172 atoms): 307 to 401 s each on 32 vCPUs (AMD EPYC).", "r²SCAN single point in our DFT code, 3 runs (344 atoms): 364 to 452 s each on 32 vCPUs (AMD EPYC).", "r²SCAN band edges of a bulk crystal in our DFT code, 2 runs (2 atoms): 5 s each on 16 vCPUs (AMD EPYC).", "HSE06 band edges of a bulk crystal in our DFT code (2 atoms): 7 s on 16 vCPUs (AMD EPYC)."]}